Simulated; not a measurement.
{"formula": "La3Zn2Ga4", "space_group": "C2/m", "property": "orbital make-up of the electronic states", "method": {"name": "r²SCAN, with Löwdin's projections of the states", "program": "our DFT code", "known_error": "In our tests on 61 crystals, our DFT code and VASP agreed within 0.05 eV on a centre and 1 point on a share nine times in ten, but another choice of orbitals often changes a share by 10 to 60% of itself, and typically moves a centre by 0.1 eV, or by 0.3 for an early metal's d and 0.7 for a metal's p."}, "notes": ["Our DFT code projects the states on free atoms' orbitals, made orthogonal by Löwdin's method, and our own script averages over energy, so counts and shares are approximate.", "A shell's centre is the mean energy of the middle 80% of its filled states, over all its element's atoms, and its marks are the means around their 10% and 90% points. Its count includes its share of the bonds, so a formally empty shell has one too.", "In our tests against measurement (in arXiv:1505.05245 and arXiv:2007.11150), r²SCAN put the d states of Zn and Cd 1.6 to 3.2 eV too high.", "Energies are from the Fermi level, and states are counted down to −12 eV, or −17 for La 5d, Zn 3d, Ga 4s and Ga 4p. A shell may have gaps between its marks, so its centre is a mean and needn't be a level. Weight in a distant band can pull a mark far out, and the centre too.", "Densities of states are of both spins, and are converged to about 5%, except beside narrow peaks and in dips. Those at the Fermi level are averaged over about 0.1 eV, so beside a steep edge they take in its tail.", "The rest of the states lies in shells that aren't named, such as most elements' outer s, or in no orbital, as between the atoms. Most metals' empty p shells aren't projected on, so their neighbours' counts and shares take in part of that weight.", "The d shell of La is wide enough to take in part of the neighbours' states, so its weight in the filled states and at the Fermi level can be too high.", "The f shell of La is empty in the free atom, so its count is mixed in from other states, and its weight in the filled states and at the Fermi level depends much on the projection."], "structure": {"cell": {"a": 11.472, "b": 4.391, "c": 8.713, "beta": 102.39}, "sites": [["La", "2a", 0, 0, 0], ["La", "4i", 0.3351, 0, 0.3323], ["Zn", "4i", 0.3872, 0, 0.7184], ["Ga", "4i", 0.0666, 0, 0.4009], ["Ga", "4i", 0.2926, 0, 0.958]], "relaxed_in": "r²SCAN", "starting_structure": "a calculated one from the Alexandria database"}, "values": {"filled_shells": {"La 5d": {"electrons_per_atom": 2.1, "centre_eV": -1.76, "lower_mark_eV": -6.3, "upper_mark_eV": -0.2}, "La 4f": {"electrons_per_atom": 0.1, "centre_eV": -1.23, "lower_mark_eV": -4.6, "upper_mark_eV": -0.2}, "Zn 3d": {"electrons_per_atom": 9.9, "centre_eV": -7.23, "lower_mark_eV": -7.5, "upper_mark_eV": -7.0}, "Ga 4s": {"electrons_per_atom": 1.2, "centre_eV": -6.18, "lower_mark_eV": -8.0, "upper_mark_eV": -2.8}, "Ga 4p": {"electrons_per_atom": 2.5, "centre_eV": -1.8, "lower_mark_eV": -5.7, "upper_mark_eV": -0.3}}, "states_at_the_fermi_level_per_eV_per_atom": 0.6, "mean_states_per_eV_per_atom_in_ranges_from_the_fermi_level": {"−1.5 to 0 eV": 0.77, "−0.3 to 0 eV": 0.98, "0 to 0.3 eV": 0.56, "0 to 1.5 eV": 0.4}, "shares_at_the_fermi_level_percent": {"La 5d": 53, "Ga 4p": 35, "La 4f": 4, "Ga 4s": 1, "Zn 3d": 1, "the rest": 7}, "states_at_the_fermi_level_per_eV_per_atom_of_its_element": {"La 5d": 0.96, "La 4f": 0.071, "Zn 3d": 0.015, "Ga 4s": 0.01, "Ga 4p": 0.46}}, "ground_state": {"method": "r²SCAN", "program": "our DFT code", "energy_above_hull_meV_per_atom": 29, "magnetic_order": "none"}, "notes_on_the_results": {"notes": ["Within 1.5 eV of the Fermi level the density of states, per eV and atom and averaged over about 0.1 eV, is highest (1.14) at −0.25 eV. It stays above half of that from −0.97 to +0.03 eV. Within 1.5 eV of the Fermi level it is lowest (0.14) at +1.30 eV."]}, "run_times": {"this_property": ["Our DFT code, r²SCAN single point with density of states (9 atoms, 324 k-points, 2,048-point k-mesh for the density of states): 46 s on 16 vCPUs (AMD EPYC)."]}}